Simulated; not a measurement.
{"formula": "SrCo(PO4)2", "space_group": "C2/m", "property": "magnetic ground state among collinear orders", "method": {"name": "r²SCAN+U (U = 2.3 eV on Co)", "program": "dft", "known_error": "On oxides and halides with a U in our tests, it told rightly whether a magnet has a net moment or is an antiferromagnet in 158 of 184, missed measured ordered moments by 0.3 μB on average, and gave an order to 10 of 11 that really have none. Its competing phases and elements may have used one too. Put on one zero, their energies agreed within 0.13 meV per atom in nine of ten, but about one magnetic run in fifty ended in another state."}, "notes": ["The moments are spins alone, and a site's is that within a sphere whose radius is about 0.4 of its atom's shortest bond.", "A label such as O1 counts that element's sites, in the structure's order.", "In our tests on oxides, the gap in r²SCAN with a U missed measured ones by 0.5 eV on average, and was about as often too wide as too narrow."], "caution": "Some of these results are doubtful; see the notes after them.", "values": {"magnetic_order": "antiferromagnetic", "kind_of_order_is_decided_in_this_method": true, "net_moment_μB_per_formula_unit": 0.0, "site_moments_μB": {"Co": [0.77, -0.77], "O1": [0.06, -0.06]}, "list_of_orders": [{"order": "the ground state's order (spins opposed in all of the Co–Co pairs at 4.61 Å and all at 7.32 Å)", "energy_meV_per_magnetic_atom": -11.1}, {"order": "spins opposed in all of the Co–Co pairs at 4.61 Å and none at 7.32 Å", "energy_meV_per_magnetic_atom": -11.0}, {"order": "spins opposed in half of the Co–Co pairs at 4.61 Å and all at 7.32 Å", "energy_meV_per_magnetic_atom": -8.6}, {"order": "spins opposed in half of the Co–Co pairs at 4.61 Å and none at 7.32 Å", "energy_meV_per_magnetic_atom": -8.6}, {"order": "parallel spins", "energy_meV_per_magnetic_atom": 0}]}, "structure": {"cell": {"a": 7.699, "b": 5.089, "c": 7.319, "beta": 94.97}, "sites": [["Sr", "2a", 0, 0, 0], ["Co", "2c", 0, 0, 0.5], ["P", "4i", 0.3721, 0, 0.7037], ["O", "4i", 0.2349, 0, 0.5371], ["O", "4i", 0.3105, 0, 0.894], ["O", "8j", 0.0133, 0.2505, 0.3114]], "relaxed_in": "r²SCAN+U (U = 2.3 eV on Co)", "starting_structure": "a calculated one from the Alexandria database"}, "ground_state": {"method": "r²SCAN+U", "program": "dft", "energy_above_hull_meV_per_atom": 88}, "notes_on_the_results": {"notes": ["By their coarse meshes of k-points, the list's energies can be several meV off.", "Spins are opposed in all of the Co–Co pairs at 4.61 Å and in none at 5.09 Å.", "This is the lowest state found from 11 collinear starts. The list's distances and energies, per Co, are from rougher runs with fewer k-points, on the structure relaxed from parallel spins. With the full k-points, and relaxed only where that promised a gain, this state lies 10.9 meV per Co below parallel spins. Relaxing this order promised next to no gain, so its structure is the one to which the parallel start relaxed. The list leaves out further states, from 0.0 up.", "The electrons with a U may settle in several states, and this is the lowest that a search found in this cell. A run that starts from free atoms' orbitals, with high parallel spins, ends instead in another insulating state with moments of 3.2 μB. That lies 68 meV per atom above the lowest state that a search of the orbitals finds, with both on a starting guess that a learned potential had relaxed and DFT hadn't."]}}